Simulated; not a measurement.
{"formula": "FePt12In3", "space_group": "P4/mmm", "property": "magnetocrystalline anisotropy and orbital moments", "method": {"name": "r²SCAN with spin–orbit coupling, in the projected form, by second variation, summed by tetrahedra", "program": "dft", "known_error": "On 20 ferromagnetic metals in our tests, given their measured structures and orders, it had the measured easy direction for 16 and the anisotropy constant within a factor of two for 10, but another order can reverse its sign. r²SCAN has no unique form for spins that can tilt. On 60 random magnets with small cells, in the DFT code but with smearing, older PAW data and coarser k-meshes, the spin–orbit part in its multicollinear form, which we trust less, differed from the projected form's by a median of 21%, and had the other sign for 6. In the projected form, second variation came within 10% of self-consistent runs for 56 of the 58 of those that had both."}, "notes": ["With so heavy an element, second variation can be a third off a self-consistent result.", "The anisotropy is for 0 K, and includes the dipolar energy. We haven't tested the orbital moments against measurements.", "An element's sites are numbered as they come in the structure.", "The remaining notes are on the crystal's structure and ground state.", "r²SCAN can give a metal moments that are too large, or that the real one lacks, and can choose the wrong order."], "caution": "The crystal's structure or ground state is in some doubt; see the notes after the results.", "structure": {"cell": {"a": 3.988, "c": 15.898}, "sites": [["Fe", "1a", 0, 0, 0], ["Pt", "1c", 0.5, 0.5, 0], ["Pt", "1d", 0.5, 0.5, 0.5], ["Pt", "2h", 0.5, 0.5, 0.2452], ["Pt", "4i", 0, 0.5, 0.1166], ["Pt", "4i", 0, 0.5, 0.3728], ["In", "1b", 0, 0, 0.5], ["In", "2g", 0, 0, 0.2459]], "relaxed_in": "r²SCAN", "starting_structure": "a calculated one from the Alexandria database"}, "values": {"anisotropy_constant_MJ_per_m3": -1.07, "anisotropy_energy_meV_per_magnetic_atom": -1.7, "easy_plane_at_right_angles_to": "c", "direction_is_clear_of_the_k_point_error": true, "field_that_turns_it_out_of_the_plane_T": 12, "spin_magnetisation_T": 0.23, "orbital_moments_μB": {"spins along c": {"Fe": 0.066, "Pt1": 0.065, "Pt3": 0.007, "Pt4": 0.049, "Pt5": 0.0}, "spins along a": {"Fe": 0.062, "Pt1": 0.043, "Pt3": 0.011, "Pt4": 0.05, "Pt5": 0.003}}}, "ground_state": {"method": "r²SCAN", "program": "dft", "energy_above_hull_meV_per_atom": 0, "magnetic_order": "ferromagnetic", "kind_of_order_is_decided_in_this_method": false}, "notes_on_the_results": {"notes": ["Spin–orbit coupling is added to the collinear state by second variation. In r²SCAN the spin moments within atomic spheres are Fe 3.62, Pt1 0.29, Pt3 0.05, Pt4 0.25 μB.", "The spins lie in the plane at right angles to c. Along c they cost 1.69 meV per magnetic atom more, so K = −1.07 MJ/m³, to within about 0.11 from the k-points and how they are summed.", "In meV per magnetic atom, the energy along a less that along c is made of −1.51 from spin–orbit coupling in second variation with smearing, −0.11 from removing the smearing and −0.08 from the dipolar fields between the atoms (without a sample's shape). Half the change in each element's spin–orbit energy is Fe +0.04, Pt −1.12, In +0.04. That splits what two elements cause together equally between them, and would add up to the first part if second order were exact.", "Orbital moments are means over a site's atoms, projected on orthogonalised (Löwdin) atomic orbitals, in second variation, and positive where parallel to the atom's spin.", "As a magnet it has no easy axis, and so no magnetic hardness.", "The dipolar part is summed over the spin density of the run without spin–orbit coupling. It leaves out each atom's field on itself, taking an atom to be all the points that lie nearest to it.", "In its projected form, r²SCAN sees the spin density only along the direction that is being tested, so a tilt of the spins away from that direction has no exchange field.", "The finest k-mesh has 5,400 points. The directions' energies are summed on it by tetrahedra, which have no smearing but converge more slowly with the k-mesh. The density, the spin and orbital moments and the elements' shares have a Gaussian smearing of 0.1 eV. The PAW data and the cutoff, of 627 eV, are the defaults of the DFT code.", "The remaining notes are on the crystal's structure and ground state.", "The magnetic order is undecided, since the lowest states are too close to rank with confidence."]}, "run_times": {"this_property": ["r²SCAN single point (16 atoms, 200 k-points, spin-polarised): 42 s on 8 vCPUs (Intel Xeon).", "NumPy and SciPy, dipolar sum over the spin density: 8 s on 8 vCPUs (Intel Xeon).", "r²SCAN single point with force-theorem magnetic anisotropy, continued from the converged state, 2 runs (16 atoms, 200 k-points, spin-polarised): 5.4 min (1,600-point k-mesh for the non-self-consistent bands) and 12 min (5,400-point k-mesh for the non-self-consistent bands) on 8 vCPUs (Intel Xeon).", "Together these used 2.4 vCPU-hours."]}}